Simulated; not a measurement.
{"formula": "TlAgMnBr5", "space_group": "C2/c", "property": "Bader charges", "method": {"name": "r²SCAN+U+rVV10 (U = 1.7 eV on Mn), with Bader's analysis of the density", "program": "our DFT code", "known_error": "In our tests on over 100 crystals, our DFT code's and VASP's mean charges of an element differed by 0.01 e in the median, and by about 0.3 e at most, in perchlorates, where our DFT code's match a calculation with all the electrons."}, "notes": ["Sites are numbered by element in the order of the structure's list, and are given only where an element's atoms differ by 0.05 e or more.", "A Bader charge is not an oxidation state: in a salt it's usually smaller, and in an alloy it also counts how the atoms share the space.", "Our own script averages the atoms' charges, and gives any maximum of the density on a bond between two like atoms of a non-metal or metalloid to those atoms.", "Electrons between the atoms, as in an electride, count as an atom's unless the density has a maximum there.", "The values leave out spin–orbit coupling.", "The remaining notes are on the crystal's structure and ground state.", "r²SCAN+U+rVV10 can choose the wrong magnetic order, or give one to a crystal that really has none."], "caution": "The crystal's structure or ground state is in some doubt; see the notes after the results.", "structure": {"cell": {"a": 8.216, "b": 12.592, "c": 9.852, "beta": 108.49}, "sites": [["Tl", "4e", 0, 0.3312, 0.25], ["Ag", "4e", 0, 0.6674, 0.25], ["Mn", "4a", 0, 0, 0], ["Br", "4e", 0, 0.0691, 0.25], ["Br", "8f", 0.0799, 0.1996, 0.5779], ["Br", "8f", 0.1798, 0.4577, 0.9551]], "relaxed_in": "r²SCAN+U+rVV10 (U = 1.7 eV on Mn)", "starting_structure": "a calculated one from the Alexandria database"}, "values": {"mean_charges_e": {"Tl": 0.73, "Ag": 0.58, "Mn": 1.39, "Br": -0.54}, "charges_of_unlike_sites_e": {"Br1": -0.59, "Br2": -0.54, "Br3": -0.51}, "mean_basin_volumes_Å3": {"Tl": 32.5, "Ag": 23.5, "Mn": 11.4, "Br": 34.8}}, "ground_state": {"method": "r²SCAN+U+rVV10", "program": "our DFT code", "energy_above_hull_meV_per_atom": 95, "magnetic_order": "ferromagnetic"}, "notes_on_the_results": {"notes": ["The remaining notes are on the crystal's structure and ground state.", "The crystal comes out as a metal with its U, which suits insulators: a U favours moments, and an order of charges or orbitals that would open a gap can be missed."]}, "run_times": {"this_property": ["Our DFT code, r²SCAN+U+rVV10 single point with Bader charges (16 atoms, 192 k-points, spin-polarised): 2.1 min on 16 vCPUs (Intel Xeon)."]}}